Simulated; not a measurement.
{"material": "amorphous Be₀.₈Al₀.₂O₁.₁ on Si", "family": "amorphous insulators on silicon, germanium and other cubic channels", "design": {"channel": "Si", "host": "Be", "guest": "Al", "share": 0.2, "nitrogen": 0}, "what": "one periodic stack of amorphous Be₀.₈Al₀.₂O₁.₁ and Si(001), with two interfaces", "formula": "Al16Be64O104Si88", "method": "A stack is periodic, with two abrupt interfaces on Si(001), and has no native oxide, interlayer, hydrogen or fixed charge. The insulator has just enough extra anions to take the electrons of the faces' cut bonds. The insulator was melted and quenched between the faces by the learned potential PET-MAD, with every mass set to 25 u, under restraints that keep the channel whole, its back bonds free of anions, the anions apart and the film unpolarised. Then r²SCAN relaxed it for up to about eight steps at one k-point, with the channel's inner planes held, and lined up the two sides by the potentials at their atoms. The insulator's edges are medians over 6 cells of the glass alone, which PET-MAD quenched and r²SCAN relaxed. They are from PBE0 with 1/ε∞ of exact exchange, in one snapshot of PET-MAD's zero-point and 300 K vibrations. The channel's edges are HSE06's at r²SCAN's lattice, with the valence edge raised as spin–orbit coupling raises r²SCAN's. The code is our DFT code, but for the channel's lattice and spin–orbit shift and the glass's ε∞, which are VASP's.", "check_against_measurements": {"summary": "This method failed its check, against internal photoemission from one group on 12 channels and photoemission from seven groups on silicon. Between channels, a change in the insulator's conduction edge over the channel's valence edge was 0.68 eV off (root mean square), where 0.5 was allowed and predicting no change gives 0.70. A change of insulator was 0.69 eV off for electrons, against 0.64, and 0.87 for holes, against 0.92. Without silica, both were about twice as far off as predicting no change. Against internal photoemission, the conduction edges of insulators other than silica lay 0.5 eV too low on silicon, on average, and 0.5 eV too high on germanium. Barriers for holes were 0.7 eV too high on average, and Al₂O₃'s and HfO₂'s on silicon 0.9 to 2.3 eV too high. Nine of the alloy channels weren't compared, SiGe among them. The channel's gap, which the barrier for electrons subtracts, is unchecked, as are the density, the permittivity and the bonds.", "properties": {}}, "caveats": ["The potential feels no long-range field, and it sets where the ions near the interface end up, and so the interface's dipole. Melting eight pairs again in r²SCAN moved their mean barriers by up to 0.7 eV, and the standard errors leave that out.", "A stack has a gap if r²SCAN gives it over 0.3 eV at its one k-point. The others are averaged in, and the mean is unsound if they are the majority.", "By our own rule, a cell is partly crystallised if its cations' strongest Bragg peak is over half a perfect crystal's. Glassy ones have 0.15 to 0.4 of it, and some lie between.", "The hybrid's gaps of these glasses can miss those of real films by about 2 eV either way. Silica's is 9.9 eV against a measured 8.9 (Afanas'ev and Stesmans, 2000)."], "this_stack": {"electron_barrier_ev": 2.248, "hole_barrier_ev": 4.635, "r2scan_gap_at_one_k_point_ev": 1.252}, "mean_of_all_stacks": {"electron_barrier_ev": 2.09, "hole_barrier_ev": 4.794, "percent_with_a_gap": 80.0}, "partly_crystallised": false, "strongest_bragg_peak_of_the_cations": 0.167, "mean_atom_of_the_channel_faces": {"bonds_to_insulator_anions": 2.0, "bonds_to_insulator_cations": 0.0, "bonds_along_the_face": 0.0, "share_with_under_four_bonds": 0.0}, "largest_force_left_ev_angstrom": 0.616, "quench_ps": 15.0, "structure_from_learned_potential": {"lattice_angstrom": [[10.88, 0.0, 0.0], [0.0, 10.88, 0.0], [0.0, 0.0, 31.45]], "sites_fractional": [["Si", 0.9786, 0.9768, 0.4358], ["Si", 0.2628, 0.2797, 0.4303], ["Si", 0.9764, 0.4764, 0.4301], ["Si", 0.2634, 0.7785, 0.4288], ["Si", 0.4812, 0.9806, 0.4309], ["Si", 0.7692, 0.2694, 0.4322], ["Si", 0.4757, 0.4851, 0.4293], ["Si", 0.7645, 0.7734, 0.4335], ["Si", 0.1186, 0.3748, 0.3864], ["Si", 0.3756, 0.1315, 0.3912], ["Si", 0.1152, 0.877, 0.3885], ["Si", 0.3724, 0.6309, 0.3879], ["Si", 0.6263, 0.3776, 0.3899], ["Si", 0.8774, 0.1242, 0.3913], ["Si", 0.6276, 0.879, 0.3885], ["Si", 0.8698, 0.6263, 0.3907], ["Si", 0.999, 0.2446, 0.3453], ["Si", 0.2487, 0.0032, 0.3473], ["Si", 0.9976, 0.746, 0.3461], ["Si", 0.2479, 0.502, 0.3455], ["Si", 0.5017, 0.2508, 0.3466], ["Si", 0.7514, 0.0046, 0.3462], ["Si", 0.5029, 0.7515, 0.3456], ["Si", 0.7478, 0.5033, 0.3462], ["Si", 0.125, 0.125, 0.3027], ["Si", 0.375, 0.375, 0.3027], ["Si", 0.125, 0.625, 0.3027], ["Si", 0.375, 0.875, 0.3027], ["Si", 0.625, 0.125, 0.3027], ["Si", 0.875, 0.375, 0.3027], ["Si", 0.625, 0.625, 0.3027], ["Si", 0.875, 0.875, 0.3027], ["Si", 0.0, 0.0, 0.2594], ["Si", 0.25, 0.25, 0.2594], ["Si", 0.0, 0.5, 0.2594], ["Si", 0.25, 0.75, 0.2594], ["Si", 0.5, 0.0, 0.2594], ["Si", 0.75, 0.25, 0.2594], ["Si", 0.5, 0.5, 0.2594], ["Si", 0.75, 0.75, 0.2594], ["Si", 0.125, 0.375, 0.2162], ["Si", 0.375, 0.125, 0.2162], ["Si", 0.125, 0.875, 0.2162], ["Si", 0.375, 0.625, 0.2162], ["Si", 0.625, 0.375, 0.2162], ["Si", 0.875, 0.125, 0.2162], ["Si", 0.625, 0.875, 0.2162], ["Si", 0.875, 0.625, 0.2162], ["Si", 0.0, 0.25, 0.173], ["Si", 0.25, 0.0, 0.173], ["Si", 0.0, 0.75, 0.173], ["Si", 0.25, 0.5, 0.173], ["Si", 0.5, 0.25, 0.173], ["Si", 0.75, 0.0, 0.173], ["Si", 0.5, 0.75, 0.173], ["Si", 0.75, 0.5, 0.173], ["Si", 0.125, 0.125, 0.1297], ["Si", 0.375, 0.375, 0.1297], ["Si", 0.125, 0.625, 0.1297], ["Si", 0.375, 0.875, 0.1297], ["Si", 0.625, 0.125, 0.1297], ["Si", 0.875, 0.375, 0.1297], ["Si", 0.625, 0.625, 0.1297], ["Si", 0.875, 0.875, 0.1297], ["Si", 0.0024, 0.9981, 0.085], ["Si", 0.2497, 0.2504, 0.0855], ["Si", 0.9989, 0.4999, 0.084], ["Si", 0.2493, 0.7505, 0.086], ["Si", 0.5094, 0.9954, 0.0846], ["Si", 0.759, 0.2421, 0.0861], ["Si", 0.5011, 0.4993, 0.0896], ["Si", 0.7547, 0.7478, 0.0852], ["Si", 0.1179, 0.371, 0.0401], ["Si", 0.3844, 0.1241, 0.0443], ["Si", 0.1331, 0.8749, 0.04], ["Si", 0.3775, 0.6214, 0.0466], ["Si", 0.6301, 0.3765, 0.049], ["Si", 0.8731, 0.1125, 0.0408], ["Si", 0.6398, 0.8728, 0.039], ["Si", 0.8745, 0.6239, 0.039], ["Si", 0.0196, 0.2148, 0.9974], ["Si", 0.2477, 0.0235, 0.9996], ["Si", 0.9915, 0.7641, 0.9974], ["Si", 0.2751, 0.4771, 0.0041], ["Si", 0.4889, 0.2768, 0.0068], ["Si", 0.7617, 0.9335, 0.9766], ["Si", 0.5212, 0.7222, 0.0037], ["Si", 0.7191, 0.5112, 0.0007], ["O", 0.987, 0.2404, 0.9479], ["Be", 0.5954, 0.0536, 0.8106], ["Al", 0.6201, 0.4712, 0.8107], ["Be", 0.6682, 0.269, 0.5646], ["Be", 0.7387, 0.5274, 0.7408], ["O", 0.6749, 0.7955, 0.717], ["O", 0.4951, 0.6662, 0.695], ["O", 0.6819, 0.7147, 0.4707], ["Be", 0.2215, 0.937, 0.916], ["Al", 0.8592, 0.1319, 0.61], ["Be", 0.231, 0.2902, 0.5237], ["O", 0.5557, 0.569, 0.8484], ["O", 0.6319, 0.2389, 0.6942], ["O", 0.0913, 0.9937, 0.9177], ["Be", 0.382, 0.4156, 0.7717], ["O", 0.6666, 0.5523, 0.6189], ["O", 0.6669, 0.4928, 0.6998], ["O", 0.2792, 0.7193, 0.658], ["Be", 0.823, 0.4913, 0.9199], ["Be", 0.8413, 0.0264, 0.6956], ["Be", 0.0014, 0.4699, 0.8637], ["O", 0.2, 0.1355, 0.5447], ["O", 0.2731, 0.0085, 0.6359], ["O", 0.9286, 0.8055, 0.8886], ["Be", 0.6579, 0.1481, 0.7317], ["O", 0.7917, 0.2707, 0.5871], ["Be", 0.796, 0.2608, 0.6858], ["O", 0.1888, 0.0763, 0.7161], ["Be", 0.3717, 0.534, 0.9244], ["Be", 0.9452, 0.1527, 0.7629], ["O", 0.4672, 0.1153, 0.8233], ["Be", 0.0627, 0.7572, 0.5714], ["O", 0.7395, 0.3673, 0.8184], ["Be", 0.7083, 0.8979, 0.8242], ["O", 0.747, 0.4266, 0.9564], ["O", 0.3629, 0.3897, 0.4441], ["Al", 0.2067, 0.8545, 0.6375], ["O", 0.6126, 0.9222, 0.7893], ["Be", 0.36, 0.6944, 0.6974], ["O", 0.2776, 0.3782, 0.8552], ["O", 0.6372, 0.1837, 0.7797], ["Be", 0.4374, 0.3003, 0.9264], ["Be", 0.1345, 0.4907, 0.7018], ["O", 0.2831, 0.3268, 0.7493], ["Be", 0.909, 0.6334, 0.6168], ["O", 0.2947, 0.7141, 0.74], ["O", 0.0784, 0.6151, 0.7156], ["O", 0.1012, 0.8515, 0.7687], ["O", 0.8496, 0.2658, 0.7394], ["Be", 0.2006, 0.4474, 0.8234], ["O", 0.4611, 0.7833, 0.9618], ["O", 0.3493, 0.2042, 0.9075], ["Be", 0.3031, 0.6693, 0.7866], ["O", 0.8819, 0.1687, 0.8093], ["Be", 0.3937, 0.4676, 0.5067], ["Be", 0.7748, 0.2523, 0.7881], ["Al", 0.3391, 0.7851, 0.8711], ["Al", 0.0274, 0.1406, 0.9068], ["O", 0.3271, 0.9696, 0.8759], ["O", 0.0464, 0.6904, 0.9556], ["O", 0.7523, 0.064, 0.9531], ["Be", 0.2479, 0.2596, 0.8785], ["O", 0.6338, 0.5708, 0.7684], ["O", 0.2034, 0.2311, 0.4753], ["Be", 0.0894, 0.2183, 0.5682], ["O", 0.3752, 0.3687, 0.9907], ["Be", 0.3517, 0.0386, 0.8331], ["O", 0.5029, 0.7913, 0.8765], ["Be", 0.6727, 0.312, 0.9397], ["O", 0.5046, 0.538, 0.4783], ["Be", 0.453, 0.2846, 0.5592], ["O", 0.8203, 0.6509, 0.6582], ["O", 0.9083, 0.758, 0.7424], ["O", 0.5659, 0.3673, 0.5704], ["O", 0.223, 0.7298, 0.4769], ["Be", 0.2784, 0.5755, 0.6392], ["Al", 0.5401, 0.8687, 0.9241], ["O", 0.3642, 0.8875, 0.439], ["Be", 0.193, 0.1006, 0.765], ["Be", 0.1449, 0.304, 0.7476], ["O", 0.1153, 0.2101, 0.8667], ["Be", 0.9748, 0.9368, 0.9005], ["O", 0.2579, 0.4767, 0.6776], ["O", 0.1406, 0.1266, 0.9938], ["O", 0.4535, 0.4312, 0.9089], ["O", 0.2873, 0.7763, 0.8182], ["O", 0.0579, 0.5839, 0.8866], ["Be", 0.0783, 0.9886, 0.7112], ["Be", 0.5183, 0.2327, 0.8048], ["O", 0.8698, 0.9086, 0.8113], ["Be", 0.8818, 0.8818, 0.6188], ["O", 0.8694, 0.9027, 0.6675], ["O", 0.8738, 0.373, 0.4472], ["O", 0.7124, 0.0248, 0.7211], ["O", 0.8718, 0.8737, 0.4492], ["O", 0.8258, 0.629, 0.9197], ["Be", 0.6946, 0.6844, 0.6287], ["Al", 0.6823, 0.0905, 0.9031], ["O", 0.8805, 0.4178, 0.8831], ["O", 0.847, 0.1423, 0.6656], ["Be", 0.5504, 0.5617, 0.7245], ["O", 0.1139, 0.3506, 0.5487], ["O", 0.7952, 0.981, 0.5982], ["O", 0.3171, 0.5729, 0.5263], ["Be", 0.85, 0.0528, 0.8372], ["Be", 0.6709, 0.9509, 0.6229], ["O", 0.8747, 0.5124, 0.7442], ["O", 0.6997, 0.0307, 0.8492], ["O", 0.1121, 0.8717, 0.6841], ["O", 0.4264, 0.979, 0.5567], ["Be", 0.7816, 0.3338, 0.8643], ["Be", 0.47, 0.9105, 0.5166], ["O", 0.7275, 0.7666, 0.8526], ["O", 0.7032, 0.2533, 0.8959], ["O", 0.8276, 0.3843, 0.6596], ["O", 0.6333, 0.8094, 0.6357], ["O", 0.0631, 0.646, 0.5384], ["Be", 0.6624, 0.9128, 0.7444], ["O", 0.5309, 0.0053, 0.4808], ["O", 0.8995, 0.8713, 0.9769], ["Be", 0.9544, 0.8859, 0.7673], ["Al", 0.5315, 0.4715, 0.6113], ["Al", 0.302, 0.0573, 0.5822], ["Be", 0.5211, 0.0804, 0.5776], ["Be", 0.9626, 0.6711, 0.9123], ["Al", 0.1457, 0.7601, 0.7233], ["O", 0.3648, 0.3405, 0.5272], ["O", 0.3081, 0.9947, 0.9532], ["O", 0.371, 0.1958, 0.6806], ["Be", 0.8551, 0.382, 0.6116], ["Be", 0.1459, 0.1123, 0.4967], ["O", 0.4963, 0.3668, 0.6532], ["O", 0.4127, 0.1857, 0.5937], ["O", 0.7003, 0.8442, 0.9353], ["Be", 0.3358, 0.7012, 0.5077], ["O", 0.0626, 0.4107, 0.8227], ["Al", 0.4075, 0.4814, 0.8548], ["O", 0.9541, 0.0195, 0.7361], ["O", 0.1848, 0.5525, 0.6008], ["O", 0.3106, 0.5292, 0.7993], ["Be", 0.2759, 0.0909, 0.678], ["Al", 0.8223, 0.7777, 0.6962], ["O", 0.2229, 0.7944, 0.9101], ["Be", 0.2139, 0.8837, 0.7966], ["Al", 0.0689, 0.501, 0.5672], ["Be", 0.0579, 0.261, 0.8237], ["O", 0.4613, 0.7685, 0.5076], ["O", 0.5498, 0.2604, 0.9583], ["O", 0.0598, 0.5413, 0.4652], ["Be", 0.78, 0.7567, 0.9056], ["O", 0.6953, 0.1977, 0.4686], ["O", 0.0901, 0.2012, 0.7771], ["Be", 0.9277, 0.3861, 0.7307], ["O", 0.5324, 0.0281, 0.9162], ["O", 0.26, 0.5426, 0.9559], ["O", 0.9394, 0.7613, 0.5991], ["Be", 0.3029, 0.5618, 0.5744], ["O", 0.6136, 0.611, 0.9863], ["O", 0.3285, 0.6107, 0.8848], ["Be", 0.7517, 0.5072, 0.6605], ["O", 0.1666, 0.8422, 0.5845], ["O", 0.4026, 0.5603, 0.6074], ["O", 0.064, 0.378, 0.7184], ["O", 0.6025, 0.1536, 0.5439], ["Be", 0.3877, 0.0628, 0.9137], ["O", 0.0555, 0.0285, 0.4759], ["O", 0.5796, 0.062, 0.625], ["Al", 0.1764, 0.6444, 0.9201], ["Be", 0.5581, 0.6773, 0.4877], ["Be", 0.9555, 0.6238, 0.739], ["Be", 0.1126, 0.6389, 0.4934], ["Be", 0.58, 0.3762, 0.6968], ["Be", 0.583, 0.7683, 0.6818], ["Be", 0.8652, 0.8086, 0.8453], ["Al", 0.3532, 0.357, 0.6964], ["O", 0.9047, 0.054, 0.8834], ["Be", 0.6154, 0.1199, 0.4969], ["O", 0.2558, 0.0183, 0.7975], ["O", 0.4848, 0.3727, 0.8097], ["O", 0.9292, 0.5015, 0.5967], ["O", 0.4693, 0.4336, 0.7291], ["Al", 0.5072, 0.195, 0.6486], ["O", 0.0089, 0.1514, 0.596], ["Be", 0.5949, 0.7023, 0.8561]]}, "structure_after_r2scan": {"lattice_angstrom": [[10.88, 0.0, 0.0], [0.0, 10.88, 0.0], [0.0, 0.0, 31.45]], "sites_fractional": [["Si", 0.9754, 0.9749, 0.4357], ["Si", 0.2608, 0.281, 0.4308], ["Si", 0.9738, 0.4738, 0.4311], ["Si", 0.2614, 0.7794, 0.4285], ["Si", 0.478, 0.9795, 0.4308], ["Si", 0.7663, 0.2688, 0.4332], ["Si", 0.4734, 0.486, 0.4294], ["Si", 0.7621, 0.7734, 0.4343], ["Si", 0.1166, 0.375, 0.3869], ["Si", 0.375, 0.1334, 0.3917], ["Si", 0.1129, 0.8768, 0.3884], ["Si", 0.3708, 0.6317, 0.3881], ["Si", 0.6241, 0.3772, 0.3906], ["Si", 0.8745, 0.1242, 0.3921], ["Si", 0.6256, 0.8784, 0.3888], ["Si", 0.8684, 0.6259, 0.3919], ["Si", 0.9978, 0.2434, 0.3455], ["Si", 0.2484, 0.003, 0.3474], ["Si", 0.9958, 0.7444, 0.3461], ["Si", 0.2471, 0.5008, 0.3455], ["Si", 0.5014, 0.251, 0.3464], ["Si", 0.7506, 0.0038, 0.3462], ["Si", 0.5024, 0.7511, 0.3454], ["Si", 0.7475, 0.5028, 0.3465], ["Si", 0.125, 0.125, 0.3027], ["Si", 0.375, 0.375, 0.3027], ["Si", 0.125, 0.625, 0.3027], ["Si", 0.375, 0.875, 0.3027], ["Si", 0.625, 0.125, 0.3027], ["Si", 0.875, 0.375, 0.3027], ["Si", 0.625, 0.625, 0.3027], ["Si", 0.875, 0.875, 0.3027], ["Si", 0.0, 0.0, 0.2594], ["Si", 0.25, 0.25, 0.2594], ["Si", 0.0, 0.5, 0.2594], ["Si", 0.25, 0.75, 0.2594], ["Si", 0.5, 0.0, 0.2594], ["Si", 0.75, 0.25, 0.2594], ["Si", 0.5, 0.5, 0.2594], ["Si", 0.75, 0.75, 0.2594], ["Si", 0.125, 0.375, 0.2162], ["Si", 0.375, 0.125, 0.2162], ["Si", 0.125, 0.875, 0.2162], ["Si", 0.375, 0.625, 0.2162], ["Si", 0.625, 0.375, 0.2162], ["Si", 0.875, 0.125, 0.2162], ["Si", 0.625, 0.875, 0.2162], ["Si", 0.875, 0.625, 0.2162], ["Si", 0.0, 0.25, 0.173], ["Si", 0.25, 0.0, 0.173], ["Si", 0.0, 0.75, 0.173], ["Si", 0.25, 0.5, 0.173], ["Si", 0.5, 0.25, 0.173], ["Si", 0.75, 0.0, 0.173], ["Si", 0.5, 0.75, 0.173], ["Si", 0.75, 0.5, 0.173], ["Si", 0.125, 0.125, 0.1297], ["Si", 0.375, 0.375, 0.1297], ["Si", 0.125, 0.625, 0.1297], ["Si", 0.375, 0.875, 0.1297], ["Si", 0.625, 0.125, 0.1297], ["Si", 0.875, 0.375, 0.1297], ["Si", 0.625, 0.625, 0.1297], ["Si", 0.875, 0.875, 0.1297], ["Si", 0.0062, 0.9954, 0.0862], ["Si", 0.2492, 0.2507, 0.0855], ["Si", 0.9968, 0.5017, 0.0846], ["Si", 0.2491, 0.7511, 0.0862], ["Si", 0.5067, 0.9953, 0.0857], ["Si", 0.7556, 0.2444, 0.0869], ["Si", 0.4997, 0.5009, 0.0893], ["Si", 0.7525, 0.7469, 0.0857], ["Si", 0.1177, 0.3758, 0.0408], ["Si", 0.3825, 0.1227, 0.0442], ["Si", 0.1306, 0.8723, 0.0396], ["Si", 0.3795, 0.6276, 0.0459], ["Si", 0.6263, 0.3743, 0.0487], ["Si", 0.8824, 0.121, 0.0436], ["Si", 0.6355, 0.8744, 0.041], ["Si", 0.8711, 0.6218, 0.0387], ["Si", 0.0235, 0.2205, 0.9982], ["Si", 0.244, 0.022, 0.9999], ["Si", 0.9802, 0.7691, 0.9976], ["Si", 0.2731, 0.4831, 0.0058], ["Si", 0.4828, 0.2779, 0.0062], ["Si", 0.7819, 0.9849, 0.998], ["Si", 0.525, 0.7252, 0.0025], ["Si", 0.7161, 0.5063, 0.0003], ["O", 0.9821, 0.2364, 0.9489], ["Be", 0.5838, 0.0469, 0.8095], ["Al", 0.6086, 0.4635, 0.8104], ["Be", 0.6637, 0.2612, 0.5632], ["Be", 0.7283, 0.5221, 0.74], ["O", 0.6658, 0.79, 0.7154], ["O", 0.4848, 0.6611, 0.6946], ["O", 0.6812, 0.7163, 0.4724], ["Be", 0.2099, 0.9332, 0.9154], ["Al", 0.8539, 0.1271, 0.6089], ["Be", 0.2227, 0.2864, 0.5236], ["O", 0.542, 0.5621, 0.8472], ["O", 0.6243, 0.2353, 0.6932], ["O", 0.0762, 0.987, 0.9159], ["Be", 0.3708, 0.4096, 0.7708], ["O", 0.6586, 0.5463, 0.6179], ["O", 0.6577, 0.4885, 0.6987], ["O", 0.2704, 0.7134, 0.6564], ["Be", 0.8071, 0.4908, 0.9187], ["Be", 0.8323, 0.0226, 0.6943], ["Be", 0.9874, 0.4659, 0.8639], ["O", 0.1928, 0.1306, 0.5446], ["O", 0.2678, 0.0034, 0.6363], ["O", 0.9189, 0.7982, 0.8848], ["Be", 0.6493, 0.1441, 0.7307], ["O", 0.7875, 0.266, 0.5863], ["Be", 0.7859, 0.2563, 0.6843], ["O", 0.1795, 0.0742, 0.7156], ["Be", 0.3581, 0.5267, 0.9236], ["Be", 0.934, 0.1483, 0.7624], ["O", 0.455, 0.1091, 0.8217], ["Be", 0.0581, 0.7573, 0.5702], ["O", 0.7254, 0.3576, 0.8191], ["Be", 0.6931, 0.8883, 0.8213], ["O", 0.7406, 0.4193, 0.9564], ["O", 0.3583, 0.3934, 0.4478], ["Al", 0.1996, 0.8505, 0.6371], ["O", 0.5977, 0.9165, 0.7863], ["Be", 0.3488, 0.6876, 0.6964], ["O", 0.2651, 0.3706, 0.8537], ["O", 0.6256, 0.178, 0.7783], ["Be", 0.4348, 0.2912, 0.923], ["Be", 0.1242, 0.4861, 0.7004], ["O", 0.2722, 0.3223, 0.748], ["Be", 0.904, 0.6296, 0.6162], ["O", 0.2834, 0.7089, 0.739], ["O", 0.0681, 0.6103, 0.7146], ["O", 0.0906, 0.8454, 0.7684], ["O", 0.8393, 0.2609, 0.7389], ["Be", 0.188, 0.4434, 0.823], ["O", 0.4697, 0.7855, 0.96], ["O", 0.3384, 0.1992, 0.9067], ["Be", 0.2917, 0.6645, 0.7857], ["O", 0.8697, 0.1611, 0.8088], ["Be", 0.3826, 0.459, 0.5026], ["Be", 0.762, 0.2453, 0.7885], ["Al", 0.3293, 0.7801, 0.8705], ["Al", 0.0114, 0.1347, 0.907], ["O", 0.3164, 0.9647, 0.8754], ["O", 0.032, 0.6979, 0.9547], ["O", 0.739, 0.077, 0.9606], ["Be", 0.2356, 0.2536, 0.8782], ["O", 0.6229, 0.5623, 0.7677], ["O", 0.1999, 0.2291, 0.4755], ["Be", 0.0824, 0.2123, 0.5679], ["O", 0.3706, 0.3735, 0.9934], ["Be", 0.3403, 0.0332, 0.8326], ["O", 0.4924, 0.7862, 0.8736], ["Be", 0.6753, 0.2885, 0.9409], ["O", 0.5041, 0.5368, 0.4784], ["Be", 0.4426, 0.2806, 0.5598], ["O", 0.813, 0.6459, 0.657], ["O", 0.899, 0.7529, 0.741], ["O", 0.5597, 0.3571, 0.5705], ["O", 0.2188, 0.7284, 0.4764], ["Be", 0.2703, 0.5696, 0.6372], ["Al", 0.5413, 0.8695, 0.9198], ["O", 0.3597, 0.8891, 0.4409], ["Be", 0.1815, 0.0965, 0.7649], ["Be", 0.1344, 0.2983, 0.7461], ["O", 0.0999, 0.2054, 0.8669], ["Be", 0.9582, 0.9285, 0.8996], ["O", 0.2483, 0.4726, 0.6763], ["O", 0.1407, 0.1287, 0.9943], ["O", 0.4394, 0.4245, 0.9077], ["O", 0.2744, 0.7704, 0.8176], ["O", 0.0452, 0.5773, 0.8883], ["Be", 0.069, 0.9868, 0.7095], ["Be", 0.5068, 0.2264, 0.8037], ["O", 0.8627, 0.9053, 0.8094], ["Be", 0.8768, 0.8784, 0.6181], ["O", 0.8622, 0.8986, 0.6669], ["O", 0.8709, 0.3717, 0.4487], ["O", 0.7035, 0.0203, 0.7198], ["O", 0.8692, 0.873, 0.4503], ["O", 0.8106, 0.6299, 0.9193], ["Be", 0.6875, 0.6787, 0.6268], ["Al", 0.6918, 0.0548, 0.9056], ["O", 0.8651, 0.4158, 0.8824], ["O", 0.8381, 0.1381, 0.6645], ["Be", 0.54, 0.556, 0.7239], ["O", 0.1045, 0.3446, 0.5485], ["O", 0.789, 0.9764, 0.5977], ["O", 0.3097, 0.567, 0.5242], ["Be", 0.8342, 0.0445, 0.8359], ["Be", 0.6636, 0.9459, 0.6219], ["O", 0.8644, 0.5074, 0.7438], ["O", 0.6877, 0.0201, 0.8462], ["O", 0.1053, 0.8683, 0.6835], ["O", 0.4192, 0.9729, 0.5561], ["Be", 0.7698, 0.3216, 0.8654], ["Be", 0.4646, 0.9066, 0.5154], ["O", 0.7178, 0.754, 0.8452], ["O", 0.7034, 0.2334, 0.8968], ["O", 0.8199, 0.3805, 0.6588], ["O", 0.6264, 0.8032, 0.6346], ["O", 0.0587, 0.646, 0.5381], ["Be", 0.6509, 0.9081, 0.7422], ["O", 0.5286, 0.0028, 0.4808], ["O", 0.8858, 0.88, 0.9814], ["Be", 0.945, 0.8824, 0.7664], ["Al", 0.524, 0.4649, 0.6098], ["Al", 0.2923, 0.047, 0.5813], ["Be", 0.5133, 0.0739, 0.5768], ["Be", 0.9489, 0.6686, 0.9118], ["Al", 0.134, 0.7559, 0.7229], ["O", 0.355, 0.338, 0.5287], ["O", 0.2964, 0.9915, 0.9528], ["O", 0.3637, 0.1908, 0.6804], ["Be", 0.8493, 0.3782, 0.6106], ["Be", 0.143, 0.1089, 0.4957], ["O", 0.4872, 0.3616, 0.6522], ["O", 0.405, 0.1782, 0.5932], ["O", 0.7006, 0.8711, 0.9187], ["Be", 0.3328, 0.6958, 0.5063], ["O", 0.0499, 0.4075, 0.8228], ["Al", 0.3944, 0.4759, 0.8541], ["O", 0.9458, 0.0163, 0.7351], ["O", 0.1785, 0.5451, 0.5989], ["O", 0.2986, 0.5243, 0.7986], ["Be", 0.2676, 0.0875, 0.6776], ["Al", 0.8136, 0.773, 0.6948], ["O", 0.2152, 0.7902, 0.9103], ["Be", 0.2021, 0.8782, 0.7965], ["Al", 0.0612, 0.4977, 0.565], ["Be", 0.048, 0.2585, 0.8236], ["O", 0.4575, 0.764, 0.5078], ["O", 0.5406, 0.2596, 0.9579], ["O", 0.0568, 0.5327, 0.4678], ["Be", 0.7719, 0.7604, 0.9025], ["O", 0.6943, 0.1995, 0.471], ["O", 0.0793, 0.1983, 0.7768], ["Be", 0.9169, 0.3809, 0.7298], ["O", 0.5239, 0.0281, 0.9154], ["O", 0.2507, 0.5433, 0.957], ["O", 0.9371, 0.7581, 0.5996], ["Be", 0.297, 0.5525, 0.572], ["O", 0.6145, 0.6103, 0.9868], ["O", 0.3147, 0.6039, 0.8842], ["Be", 0.7436, 0.5029, 0.6594], ["O", 0.1607, 0.8453, 0.5838], ["O", 0.3953, 0.5534, 0.606], ["O", 0.0533, 0.3734, 0.7171], ["O", 0.601, 0.1427, 0.5446], ["Be", 0.3814, 0.0583, 0.913], ["O", 0.0513, 0.0251, 0.4764], ["O", 0.5711, 0.0554, 0.6251], ["Al", 0.1644, 0.6421, 0.9205], ["Be", 0.5565, 0.6753, 0.4876], ["Be", 0.9453, 0.6185, 0.738], ["Be", 0.1103, 0.6367, 0.493], ["Be", 0.5706, 0.3716, 0.6953], ["Be", 0.5734, 0.7619, 0.6804], ["Be", 0.8546, 0.7982, 0.841], ["Al", 0.3439, 0.3524, 0.6952], ["O", 0.8813, 0.0473, 0.8856], ["Be", 0.6144, 0.1149, 0.4971], ["O", 0.2418, 0.0136, 0.7976], ["O", 0.4723, 0.366, 0.8084], ["O", 0.9229, 0.4984, 0.5958], ["O", 0.4591, 0.4285, 0.728], ["Al", 0.4978, 0.1892, 0.6472], ["O", 0.0057, 0.1461, 0.5976], ["Be", 0.5844, 0.6962, 0.8534]]}, "definitions": "The barrier for holes is the channel's valence edge less the insulator's, and that for electrons is the insulator's conduction edge less the channel's. By our own rule, the glass's valence edge passes over one filled level for every 20 anions, which in oxides usually puts it 0.2 to 0.7 eV under the highest, and with nitrogen can put it further. Its conduction edge passes over up to as many empty levels that are spread over fewer than ten atoms.", "run_times": ["r²SCAN and HSE06 on the channel's crystal in our DFT code (8 atoms): 26 s on 16 vCPUs (Intel Xeon).", "melt, quench and vibrations of the glass with PET-MAD, 6 runs (147 atoms): 2,526 to 6,368 s each on 4 vCPUs (AMD EPYC).", "r²SCAN relaxation of the glass in our DFT code, 6 runs (147 atoms): 114 to 233 s each on 16 vCPUs (AMD EPYC).", "levels of the glass in our DFT code, once with HSE06 and twice with dielectric-dependent PBE0, 6 runs (147 atoms): 139 to 283 s each on 16 vCPUs (AMD EPYC, Intel Xeon).", "melt and quench of the insulator on the channel with PET-MAD, 10 runs (272 atoms): 1,223 to 3,339 s each on 16 vCPUs (AMD EPYC, Intel Xeon).", "r²SCAN relaxation of the stack in our DFT code, 10 runs (272 atoms): 116 to 390 s each on 16 vCPUs (AMD EPYC, Intel Xeon)."]}